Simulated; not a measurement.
{"formula": "Mn5PdS8", "space_group": "F-43m", "property": "magnetic ground state among collinear orders", "method": {"name": "r²SCAN", "program": "dft", "known_error": "On metals of V to Ni other than oxides and halides in our tests, it told rightly whether a magnet has a net moment or is an antiferromagnet in 82 of 96, made strong magnets' net moments 14% too large on average, and gave moments to 13 of 22 that have no magnetic order. Its competing phases and elements may have used any of our builds. Put on one zero, their energies agreed within 0.13 meV per atom in nine of ten, but about one magnetic run in fifty ended in another state."}, "notes": ["The moments are spins alone, and a site's is that within a sphere whose radius is about 0.4 of its atom's shortest bond.", "A label such as Mn1 counts that element's sites, in the structure's order.", "The polarisation is averaged over about 0.1 eV.", "Moments that are too large can reverse the polarisation's sign, as they do in iron.", "In our tests r²SCAN made most magnetic metals' net moments too large, a few by over half. A weak moment can be several times too large, and even a large one may not be real.", "Without a U, r²SCAN can turn an insulating sulfide or selenide with moments into a metal, as r²SCAN did GaV₄S₈ in our tests, though most such metals had no gap in HSE06 either.", "r²SCAN's large moments on Mn made several metals' volumes over 5% too large in our tests."], "caution": "Some of these results are doubtful; see the notes after them.", "structure": {"cell": {"a": 10.07}, "sites": [["Mn", "4a", 0, 0, 0], ["Mn", "16e", 0.6245, 0.6245, 0.6245], ["Pd", "4c", 0.25, 0.25, 0.25], ["S", "16e", 0.3852, 0.3852, 0.3852], ["S", "16e", 0.8655, 0.8655, 0.8655]], "relaxed_in": "r²SCAN", "starting_structure": "a calculated one from the Alexandria database"}, "values": {"magnetic_order": "ferrimagnetic", "kind_of_order_is_decided_in_this_method": true, "net_moment_μB_per_formula_unit": 9.02, "magnetisation_T": 0.41, "site_moments_μB": {"Mn1": -3.96, "Mn2": 3.58, "Pd": -0.55, "S1": -0.2, "S2": -0.05}, "spin_polarisation_at_fermi_level_percent": 91, "list_of_orders": [{"order": "the ground state's order (spins opposed in none of the Mn2–Mn2 pairs at 3.51 Å, none at 3.65 Å and all of the Mn1–Mn2 pairs at 4.21 Å)", "energy_meV_per_magnetic_atom": -15.3}, {"order": "parallel spins on Mn1 and Mn2 with Pd opposed", "energy_meV_per_magnetic_atom": 0}, {"order": "spins opposed in half of the Mn2–Mn2 pairs at 3.51 Å, half at 3.65 Å and 3/4 of the Mn1–Mn2 pairs at 4.21 Å (0.3 μB on Pd)", "energy_meV_per_magnetic_atom": 15.0}]}, "ground_state": {"method": "r²SCAN", "program": "dft", "energy_above_hull_meV_per_atom": 36}, "notes_on_the_results": {"notes": ["By their coarse meshes of k-points, the list's energies can be several meV off.", "Spins are parallel out to 3.57 Å, and opposed in all of the Mn2–Pd pairs at 4.17 Å and in all of the Mn1–Mn2 pairs at 4.18 Å.", "This is the lowest state found from 23 collinear starts. The list's distances and energies, per Mn or Pd atom, are from rougher runs with fewer k-points, on the structure relaxed from parallel spins. With the two compared states relaxed and with the full k-points, this state lies 25 meV per Mn or Pd atom below the state whose large Mn spins are parallel. The list leaves out further states, from +23 up.", "The Mn ions lie on a symmetry axis and, by a rough count from the net moment, may have their d level partly filled, and no run started from a Jahn–Teller distortion that alternates from ion to ion. So r²SCAN could have missed a gap that needs such a distortion, or an order of the orbitals or charges.", "The minority spin has a gap of 0.51 eV, with the Fermi level within 0.05 eV of its lower edge."]}}